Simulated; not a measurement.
{"material": "Fd-3m ZrW₂(100) on Pmn2₁ TaIrTe₄(001)", "family": "joints between two conductors", "design": {"substrate": "TaIrTe4", "film": "ZrW2", "fit": 1}, "method": "One abrupt interface between two stoichiometric slabs in vacuum, at 0 K, with the film strained to the substrate. Indices are on the axes of each space group's standard setting. Each crystal was relaxed beforehand in r²SCAN+rVV10 in VASP. The learned potential PET-MAD ranked its faces and endings, and with D3 chose the arrangement, and but for magnetic metals and some other magnets set the film's thinning and inner displacements and each slab's far face, which DFT holds as they are. r²SCAN+rVV10 in our DFT code (PAW, 480 eV, dipole correction) relaxed up to 6 Å on each side of the interface, and the same atoms of each slab alone, for up to three pairs of endings. The values are those of the pair with the highest work of separation less the cost of its two cuts, which is the potential's less what the bare slabs gain in DFT.", "check_against_measurements": {"summary": "The works were compared with published values for 30 pairs. The 6 pairs of solid elements, whose values rest on estimated surface energies, were 0.27 J/m² off (root mean square), but the 24 of a metal on a carbide, nitride or boride, mostly measured as liquid drops and then raised by 28% (the median by which the solid metals' calculated surface energies exceed their liquids' measured surface tensions), were 1.3 J/m² too high on average, and their differences hardly beat predicting none (1.15 against 1.26 J/m²). The work functions of 41 faces, nearly all of elements, were 0.31 eV off, and 0.11 eV too low on average. Works between other compounds, and the distance, are unchecked. About a fifth of the library was added after this comparison: most of its magnets, ordered alloys and semimetals, every crystal of over 24 atoms, and those with Pr, Nd or a noble gas.", "properties": {"work of separation": {"bar": "missed, with an error in a change of 1.18 J/m², against a bar of 0.45 and 1.44 for predicting no change", "least_change_taken_as_resolved": "1.45 J/m²"}, "contact potential": {"bar": "missed, with an error in a change of 0.41 eV, against a bar of 0.30 and 0.82 for predicting no change", "least_change_taken_as_resolved": "0.45 eV"}}}, "warnings": ["Nothing tests how far the two crystals would react in time, or whether this interface could be grown. Other faces, endings or oxygen contents can give very different values."], "caution": "Some of these results are doubtful; see the notes after them.", "substrate": {"formula": "TaIrTe4", "space_group": "Pmn2_1", "lattice_lengths_A": [3.817, 12.539, 13.399], "face": "(001)", "cells_in_the_ending": 1, "outer_planes_before_relaxing": "Te₂, Te₂ at 0.6 Å, Ta₂Ir₂ at 2.0 Å", "on_the_relaxed_bare_face": "each element's outermost atom lies at a depth of 0.0 Å for Te, 1.9 Å for Ta and 1.9 Å for Ir", "bare_work_function_eV": 4.57}, "film": {"formula": "ZrW2", "space_group": "Fd-3m", "lattice_lengths_A": [7.607, 7.607, 7.607], "face": "(100)", "cells_in_the_ending": 1, "outer_planes_before_relaxing": "Zr, W₂ at 1.0 Å, Zr at 1.9 Å, W₂ at 2.9 Å", "on_the_relaxed_bare_face": "each element's outermost atom lies at a depth of 0.0 Å for Zr and 0.8 Å for W", "note": "The lattice lengths are the unstrained crystal's, and the bare levels the strained film's.", "bare_work_function_eV": 3.64}, "fit": "5 cells of ZrW₂(100) on 3 of TaIrTe₄(001), with [031] along [100], in 143.6 Å² and 177 atoms; the film is strained by +4.2% and −4.8% in the plane and +0.4% along its normal", "values": {"work_of_separation_J_per_m2": 1.84, "shortest_distance_across_A": 2.68, "contact_potential_eV": -0.93}, "standard_errors": {"contact_potential_eV": 0.07}, "definitions": {"work_of_separation_J_per_m2": "The energy to part the interface into two relaxed slabs, with the film still strained.", "shortest_distance_across_A": "The shortest distance between an atom of the substrate and one of the film.", "contact_potential_eV": "The film's work function less the substrate's, on the bare faces that join.", "standard_errors": "Rough allowances for tied endings, a field in a slab, charge in r²SCAN's bands or a semimetal's gap on the k-mesh. They aren't statistical, and leave out the method's own error."}, "search": ["the learned potential PET-MAD, with D3's dispersion, relaxed 32 placings of 2 pairs of endings, and has a work of separation of 1.86 J/m² for this one", "TaIrTe₄ ends, before relaxing and in one cell of its face, in Te₂, Te₂ at 0.6 Å, Ta₂Ir₂ at 2.0 Å", "ZrW₂ ends, before relaxing and in one cell of its face, in Zr, W₂ at 1.0 Å, Zr at 1.9 Å, W₂ at 2.9 Å"], "other_endings": ["in the same DFT with ZrW₂ ending in W₂, Zr at 1.0 Å, W₂ at 1.9 Å, Zr at 2.9 Å, which ranks 0.08 J/m² behind: contact potential −0.49 eV and work of separation 1.75 J/m², with a bare work function of 4.09 eV for ZrW₂ and W–Te nearest across (its joined cell's furthest atom, of Te, moved 1.35 Å; less sure, for a rearranged joined cell and the start of a reaction or of mixing)"], "bonding": "shortest distance across 2.68 Å (W–Te, the film's atom first); contacts within 1.17 times their covalent radii and 0.7 Å of both atoms' shortest: W–Te 11.1 per nm² at 2.68–3.35 Å, Zr–Te 15.3 per nm² at 2.70–3.39 Å, Zr–Ir 0.7 per nm² at 3.34 Å, Zr–Ta 0.7 per nm² at 3.45 Å", "structure": {"cell_A": [[11.451, 0.0, 0.0], [0.0, 12.539, 0.0], [0.0, 0.0, 38.4]], "symbols": "Te Te Te Te Ta Ir Ir Ta Te Te Te Te Te Te Te Te Ta Ir Ir Ta Te Te Te Te Te Te Te Te Ta Ir Ir Ta Te Te Te Te Te Te Te Te Ta Ir Ir Ta Te Te Te Te Te Te Te Te Ta Ir Ir Ta Te Te Te Te Te Te Te Te Ta Ir Ir Ta Te Te Te Te W W Zr W W Zr W W Zr W W Zr W W Zr W W Zr W W Zr W W Zr W W Zr W W Zr W W Zr W W Zr W W Zr W W Zr W W Zr W W Zr W W Zr W W Zr W W Zr W W Zr W W Zr W W Zr W W Zr W W Zr W W Zr W W Zr W W Zr W W Zr W W Zr W W Zr W W Zr W W Zr W W Zr W W Zr W W Zr", "substrate_atoms": 72, "positions_from_the_learned_potential_A": [[1.91, 2.23, 7.06], [1.91, 8.67, 7.07], [0.0, 5.41, 7.52], [0.0, 11.71, 7.64], [0.0, 2.85, 8.94], [11.45, 9.34, 8.9], [1.91, 0.41, 9.04], [1.91, 6.89, 9.04], [1.91, 10.57, 10.26], [1.91, 4.33, 10.45], [0.0, 1.04, 10.87], [0.0, 7.54, 10.92], [0.16, 10.59, 13.53], [11.22, 4.55, 13.67], [1.9, 7.67, 14.56], [1.96, 1.59, 13.73], [1.75, 10.34, 15.81], [1.8, 3.91, 15.21], [0.44, 0.08, 15.16], [0.03, 6.04, 15.91], [0.12, 2.33, 16.54], [11.23, 8.67, 17.19], [1.31, 11.84, 18.31], [1.94, 5.87, 18.26], [5.73, 2.23, 7.06], [5.72, 8.67, 7.07], [3.82, 5.41, 7.52], [3.82, 11.71, 7.64], [3.82, 2.85, 8.94], [3.82, 9.34, 8.9], [5.73, 0.41, 9.04], [5.73, 6.89, 9.04], [5.72, 10.57, 10.26], [5.73, 4.33, 10.45], [3.82, 1.04, 10.87], [3.82, 7.54, 10.92], [3.75, 10.63, 13.83], [3.9, 4.58, 13.75], [5.75, 7.56, 14.63], [5.63, 1.21, 14.36], [5.7, 10.44, 15.76], [5.62, 3.64, 15.61], [3.39, 0.15, 15.42], [3.63, 6.02, 16.0], [3.45, 2.57, 16.69], [3.89, 8.75, 17.31], [4.77, 12.38, 17.79], [5.88, 5.48, 17.71], [9.54, 2.23, 7.06], [9.54, 8.67, 7.07], [7.64, 5.41, 7.52], [7.63, 11.71, 7.64], [7.64, 2.85, 8.94], [7.63, 9.34, 8.9], [9.54, 0.41, 9.04], [9.55, 6.89, 9.04], [9.54, 10.57, 10.26], [9.54, 4.33, 10.45], [7.64, 1.04, 10.87], [7.64, 7.54, 10.92], [7.61, 10.64, 13.72], [7.54, 4.35, 13.89], [9.65, 7.66, 14.37], [9.57, 1.15, 14.27], [9.73, 10.41, 15.5], [9.5, 3.63, 15.53], [7.61, 12.49, 15.65], [7.97, 6.1, 15.89], [7.53, 2.31, 17.01], [7.76, 8.87, 17.07], [9.25, 12.02, 17.69], [9.84, 4.94, 17.91], [7.9, 7.78, 31.34], [9.04, 5.04, 31.34], [5.04, 7.66, 30.5], [9.62, 7.04, 29.63], [7.32, 5.78, 29.62], [7.32, 8.91, 28.65], [11.33, 6.41, 27.71], [5.61, 6.41, 27.71], [8.47, 6.41, 26.75], [6.18, 8.29, 25.79], [8.47, 9.54, 25.78], [6.18, 5.15, 24.83], [7.91, 7.64, 23.91], [9.04, 5.13, 23.86], [9.62, 10.17, 22.99], [9.61, 7.03, 21.95], [7.31, 5.77, 21.97], [7.34, 8.89, 21.28], [11.24, 6.48, 19.99], [5.5, 6.51, 20.28], [8.16, 6.79, 19.21], [10.19, 2.76, 31.34], [11.33, 0.02, 31.34], [7.33, 2.65, 30.5], [0.46, 2.02, 29.63], [9.61, 0.77, 29.62], [9.61, 3.9, 28.65], [2.17, 1.39, 27.71], [7.9, 1.39, 27.71], [10.76, 1.39, 26.75], [8.47, 3.27, 25.79], [10.76, 4.53, 25.78], [8.47, 0.14, 24.83], [10.18, 2.65, 23.84], [11.34, 0.16, 23.87], [0.42, 5.16, 22.9], [0.46, 2.02, 21.95], [9.6, 0.8, 21.92], [9.57, 3.95, 20.94], [2.23, 1.36, 20.04], [7.86, 1.51, 19.93], [10.8, 1.45, 19.24], [3.31, 5.27, 31.34], [4.46, 2.53, 31.34], [0.46, 5.16, 30.5], [5.04, 4.53, 29.63], [2.74, 3.27, 29.62], [2.74, 6.41, 28.65], [6.75, 3.9, 27.71], [1.03, 3.9, 27.71], [3.89, 3.9, 26.75], [1.6, 5.78, 25.79], [3.89, 7.04, 25.78], [1.6, 2.65, 24.83], [3.3, 5.14, 23.88], [4.47, 2.63, 23.85], [5.02, 7.66, 23.0], [5.04, 4.5, 21.96], [2.73, 3.27, 21.96], [2.73, 6.44, 21.12], [6.72, 3.82, 20.03], [1.0, 3.95, 20.09], [3.84, 3.85, 19.28], [5.6, 0.25, 31.34], [6.75, 10.05, 31.34], [2.75, 0.14, 30.5], [7.33, 12.05, 29.63], [5.03, 10.8, 29.62], [5.03, 1.39, 28.65], [9.04, 11.42, 27.71], [3.32, 11.42, 27.71], [6.18, 11.42, 26.75], [3.89, 0.76, 25.79], [6.18, 2.02, 25.78], [3.89, 10.17, 24.83], [5.62, 0.15, 23.85], [6.74, 10.19, 23.91], [7.33, 2.64, 22.88], [7.35, 12.06, 21.93], [5.07, 10.79, 21.96], [5.09, 1.34, 20.97], [9.15, 11.28, 20.28], [3.43, 11.48, 20.06], [6.54, 10.8, 19.15], [1.02, 10.29, 31.34], [2.17, 7.54, 31.34], [9.62, 10.17, 30.5], [2.75, 9.55, 29.63], [0.45, 8.29, 29.62], [0.45, 11.42, 28.65], [4.46, 8.91, 27.71], [10.19, 8.91, 27.71], [1.6, 8.91, 26.75], [10.76, 10.8, 25.79], [1.6, 12.05, 25.78], [10.76, 7.66, 24.83], [1.03, 10.18, 23.88], [2.16, 7.66, 23.88], [2.77, 0.14, 22.91], [2.77, 9.55, 22.0], [0.44, 8.31, 21.95], [0.45, 11.41, 21.12], [4.54, 8.85, 20.11], [10.16, 8.95, 20.01], [1.71, 9.04, 19.27]], "relaxed_positions_A": [[1.91, 2.23, 7.06], [1.91, 8.67, 7.07], [0.0, 5.41, 7.52], [0.0, 11.71, 7.64], [0.0, 2.85, 8.94], [11.45, 9.34, 8.9], [1.91, 0.41, 9.04], [1.91, 6.89, 9.04], [1.91, 10.57, 10.26], [1.91, 4.33, 10.45], [0.0, 1.04, 10.87], [0.0, 7.54, 10.92], [0.16, 10.42, 13.52], [11.25, 4.48, 13.8], [1.85, 7.48, 14.7], [1.96, 1.54, 13.79], [1.66, 10.24, 15.84], [1.82, 3.81, 15.34], [0.42, -0.08, 15.17], [-0.1, 5.93, 16.12], [0.13, 2.17, 16.53], [10.99, 8.6, 17.38], [1.23, 12.0, 18.47], [1.93, 5.99, 18.38], [5.73, 2.23, 7.06], [5.72, 8.67, 7.07], [3.82, 5.41, 7.52], [3.82, 11.71, 7.64], [3.82, 2.85, 8.94], [3.82, 9.34, 8.9], [5.73, 0.41, 9.04], [5.73, 6.89, 9.04], [5.72, 10.57, 10.26], [5.73, 4.33, 10.45], [3.82, 1.04, 10.87], [3.82, 7.54, 10.92], [3.76, 10.48, 13.93], [3.96, 4.45, 13.87], [5.86, 7.41, 14.92], [5.64, 1.04, 14.54], [5.65, 10.2, 15.93], [5.66, 3.46, 15.74], [3.31, 0.05, 15.46], [3.66, 5.82, 16.16], [3.47, 2.56, 16.9], [3.69, 8.62, 17.3], [4.43, 11.96, 17.7], [6.04, 5.34, 17.8], [9.54, 2.23, 7.06], [9.54, 8.67, 7.07], [7.64, 5.41, 7.52], [7.63, 11.71, 7.64], [7.64, 2.85, 8.94], [7.63, 9.34, 8.9], [9.54, 0.41, 9.04], [9.55, 6.89, 9.04], [9.54, 10.57, 10.26], [9.54, 4.33, 10.45], [7.64, 1.04, 10.87], [7.64, 7.54, 10.92], [7.58, 10.51, 13.91], [7.54, 4.08, 13.95], [9.57, 7.57, 14.53], [9.48, 1.01, 14.38], [9.81, 10.36, 15.51], [9.53, 3.51, 15.58], [7.58, 12.28, 15.92], [8.11, 5.78, 15.95], [7.45, 2.04, 17.36], [6.97, 8.95, 18.31], [9.47, 11.91, 17.73], [10.07, 4.6, 18.24], [7.92, 8.05, 31.45], [9.06, 5.31, 31.44], [5.06, 7.94, 30.6], [9.64, 7.31, 29.73], [7.34, 6.05, 29.72], [7.34, 9.19, 28.75], [11.35, 6.68, 27.81], [5.63, 6.68, 27.81], [8.49, 6.68, 26.86], [6.2, 8.56, 25.89], [8.49, 9.82, 25.89], [6.2, 5.43, 24.93], [7.92, 7.93, 23.98], [9.05, 5.42, 23.97], [9.64, 10.41, 23.09], [9.63, 7.3, 22.03], [7.31, 6.08, 22.05], [7.39, 9.2, 21.23], [11.28, 6.67, 20.09], [5.58, 6.81, 20.2], [8.42, 6.68, 19.27], [10.21, 3.03, 31.45], [11.35, 0.29, 31.44], [7.35, 2.92, 30.6], [0.48, 2.29, 29.73], [9.63, 1.04, 29.72], [9.64, 4.17, 28.75], [2.19, 1.66, 27.81], [7.92, 1.66, 27.81], [10.78, 1.66, 26.86], [8.49, 3.54, 25.89], [10.78, 4.8, 25.89], [8.49, 0.41, 24.93], [10.2, 2.93, 23.98], [11.35, 0.42, 24.0], [0.46, 5.43, 22.98], [0.47, 2.27, 22.06], [9.61, 1.05, 22.08], [9.58, 4.18, 21.17], [2.19, 1.62, 20.14], [7.83, 1.82, 20.16], [10.76, 1.63, 19.32], [3.33, 5.54, 31.45], [4.48, 2.8, 31.44], [0.48, 5.43, 30.6], [5.06, 4.8, 29.73], [2.76, 3.55, 29.72], [2.76, 6.68, 28.75], [6.77, 4.17, 27.81], [1.05, 4.17, 27.81], [3.91, 4.17, 26.86], [1.62, 6.05, 25.89], [3.91, 7.31, 25.89], [1.62, 2.92, 24.93], [3.33, 5.43, 23.97], [4.47, 2.91, 23.98], [5.06, 7.95, 23.01], [5.04, 4.79, 22.06], [2.74, 3.54, 22.05], [2.76, 6.71, 21.18], [6.75, 4.11, 20.21], [0.96, 4.13, 20.17], [3.85, 4.09, 19.39], [5.63, 0.53, 31.45], [6.77, 10.32, 31.44], [2.77, 0.41, 30.6], [7.35, 12.33, 29.73], [5.05, 11.07, 29.72], [5.05, 1.66, 28.75], [9.06, 11.69, 27.81], [3.34, 11.69, 27.81], [6.2, 11.69, 26.86], [3.91, 1.04, 25.89], [6.2, 2.29, 25.89], [3.91, 10.44, 24.93], [5.62, 0.41, 23.98], [6.76, 10.45, 23.98], [7.32, 2.92, 23.04], [7.36, 12.35, 22.06], [5.11, 11.07, 22.01], [5.06, 1.64, 21.14], [9.2, 11.58, 20.4], [3.38, 11.75, 20.16], [6.72, 11.77, 19.1], [1.04, 10.56, 31.45], [2.19, 7.82, 31.44], [9.64, 10.44, 30.6], [2.77, 9.82, 29.73], [0.47, 8.56, 29.72], [0.47, 11.69, 28.75], [4.48, 9.19, 27.81], [10.21, 9.19, 27.81], [1.62, 9.19, 26.86], [10.78, 11.07, 25.89], [1.62, 12.32, 25.89], [10.78, 7.93, 24.93], [1.06, 10.43, 23.98], [2.19, 7.93, 23.96], [2.77, 0.4, 23.01], [2.82, 9.81, 22.04], [0.47, 8.57, 22.04], [0.49, 11.67, 21.27], [4.55, 9.14, 20.06], [10.21, 9.19, 20.1], [1.67, 9.23, 19.34]], "largest_force_eV_per_A": 0.076}, "notes_on_the_results": {"warnings": ["TaIrTe₄ has few states at its Fermi level, which its faces, strain or doping can therefore move, and it's calculated without spin–orbit coupling. On this k-mesh its slab shows a gap of 0.13 eV, within which that level is unsure, and the standard errors allow half of it.", "The joined cell has rearranged, moving an atom of Te in TaIrTe₄ by 1.6 Å, and another search could end elsewhere.", "The crystals have begun to react or mix, and the values include that. These atoms have lost at least half of their shortest bonds to their own crystal, and are bonded to the other: 1 Te of TaIrTe₄ (from Ta to Zr).", "In the joined cell, through much of the slab of TaIrTe₄, some distances between neighbours have changed by about 0.5 Å beyond any strain, so it may no longer have the structure that is named."]}, "run_times": ["structure search with the learned potential PET-MAD and D3 (177 atoms): 312 s on 16 vCPUs (AMD EPYC).", "r²SCAN+rVV10 relaxation of a slab in our DFT code, 5 runs (72 to 177 atoms): 94 to 3,555 s each on 16 vCPUs (Intel Xeon).", "r²SCAN+rVV10 single point of a slab in our DFT code, 2 runs (177 atoms): 356 to 560 s each on 60 vCPUs (Intel Xeon).", "r²SCAN+rVV10 single point of a slab in our DFT code, 3 runs (72 to 105 atoms): 87 to 300 s each on 16 vCPUs (AMD EPYC, Intel Xeon)."]}